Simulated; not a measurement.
{"formula": "PdPtSn2", "space_group": "P2_1/m", "property": "Bader charges", "method": {"name": "r²SCAN, with Bader's analysis of the density", "program": "our DFT code", "known_error": "In our tests on over 100 crystals, our DFT code's and VASP's mean charges of an element differed by 0.01 e in the median, and by about 0.3 e at most, in perchlorates, where our DFT code's match a calculation with all the electrons."}, "notes": ["Sites are numbered by element in the order of the structure's list, and are given only where an element's atoms differ by 0.05 e or more.", "A Bader charge is not an oxidation state: in a salt it's usually smaller, and in an alloy it also counts how the atoms share the space.", "Our own script averages the atoms' charges, and gives any maximum of the density on a bond between two like atoms of a non-metal or metalloid to those atoms.", "Electrons between the atoms, as in an electride, count as an atom's unless the density has a maximum there.", "The values leave out spin–orbit coupling."], "values": {"mean_charges_e": {"Pd": -0.59, "Pt": -0.96, "Sn": 0.78}, "charges_of_unlike_sites_e": {"Sn1": 0.82, "Sn2": 0.73}, "mean_basin_volumes_Å3": {"Pd": 19.2, "Pt": 21.8, "Sn": 18.3}}, "structure": {"cell": {"a": 5.896, "b": 3.956, "c": 7.368, "beta": 115.37}, "sites": [["Pd", "2e", 0.1824, 0.25, 0.0225], ["Pt", "2e", 0.1856, 0.25, 0.5156], ["Sn", "2e", 0.6988, 0.25, 0.6858], ["Sn", "2e", 0.7023, 0.25, 0.1876]], "relaxed_in": "r²SCAN", "starting_structure": "a calculated one from the Alexandria database"}, "ground_state": {"method": "r²SCAN", "program": "our DFT code", "energy_above_hull_meV_per_atom": 116, "magnetic_order": "none"}, "run_times": {"this_property": ["Our DFT code, r²SCAN single point with Bader charges (8 atoms, 560 k-points): 13 s on 16 vCPUs (AMD EPYC)."]}}